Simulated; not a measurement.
{"property": "hyperfine couplings of a paramagnetic defect, as ESR and ENDOR would see them", "host": "β-Ga₂O₃", "formula": "Ga2O3", "defect": "Be on a site of Ga next to C on a site of O", "symbol": "Be_Ga–C_O", "charge": 0, "spin_S": "1/2", "lies_on": "site 1 of Ga's 2 kinds (4 O at a mean 1.84 Å in the crystal) and site 3 of O's 3 kinds (3 Ga at a mean 1.87 Å in the crystal)", "method": "Every coupling is calculated by DFT, and not measured, in the plane-wave PAW program VASP 6.6.1 (a patched build), with the tensors as in Szász, Hornos, Marsman and Gali (Phys. Rev. B 88, 075202). Each is under its method's name: the screened hybrid HSE06; DD-PBE0, an unscreened hybrid with a share of 1/ε∞ = 0.265 of exact exchange (with ε∞ from r²SCAN in our DFT code); the meta-GGA r²SCAN; or the GGA PBEsol. With less exact exchange a trapped carrier tends to spread further. The cell has 170 sites, on r²SCAN's lattice from our DFT code, with the Γ point alone, a cutoff of 405 eV and the PAW files Be_sv, C, Ga_d_GW and O. The starting structure and the spin came from an earlier search over sites, shapes and spins, in r²SCAN and HSE06 in our DFT code. HSE06 relaxed it at that spin, aiming at forces under 0.05 eV/Å. Each method was then made self-consistent at that one structure and spin, from HSE06's orbitals. The contact term includes VASP's perturbative term for the core's polarisation at C and O, which VASP finds with a GGA's potential in every method. It leaves out the frozen core's polarisation at Ga. The calculation is scalar-relativistic, with no spin–orbit coupling, and so has no g shift and no orbital term. It has no vibrations either. Nuclear spins, moments and abundances are from EasySpin's table, after Stone (IAEA INDC(NDS)-0658 and 0650).", "lab_check": "For nuclei other than transition-metal guests' own, the method passed its check against 73 measured couplings of 45 centres: HSE06's median error in a coupling's size was 7%, with 65 within 30%. DD-PBE0's was 7%, r²SCAN's 10% and PBEsol's 19%. HSE06's median error in 16 measured quadrupole couplings' sizes was 8%, and 58 of 71 centres had the point group of their source's model. Signs weren't checked, and many of the measured values were read from abstracts or from others' tables. Another 8 measured centres have no finished calculation.", "known_error": "In tests in HSE06 on a few centres, the largest coupling of the atom with the most spin changed by up to 7% in a cell twice as large (5 centres, in SiC, AlN, Si₃N₄ and HfO₂), by up to 3% with a higher cutoff and finer grids (9 centres), and by under 1% when relaxed further (10). In the first two of those tests, weaker couplings changed by up to 11% and 6%. All of those were at the Γ point. For five more centres in smaller cells of InGaZnO₄, In₂O₃ and ZnO, three of them at a mean-value point, the higher cutoff and finer grids changed none by over 4%. In narrower gaps the spin reaches further, and the errors are larger: for Se⁺ in Si, in PBEsol, 512 sites on a mesh changed the nearest Si's coupling by about 20%, and a weaker one by over a factor of two. Each PAW file was tested on a few small radicals or free ions, against all-electron X2C in PySCF in the same functional, with the coupling's operator by our own code. Each isotope below has VASP's error in a for the worst test with s-like spin, and for the worst with pure p or d spin, whose a comes from polarisation alone, where there was such a test. Those errors are percentages of the all-electron HSE06 value, and a positive one lies on the side away from zero. With p or d spin, much of r²SCAN's and PBEsol's difference from HSE06 in a is this error in the core's treatment, so b and the atoms' spins compare the functionals more fairly. The field gradients weren't tested in that way. Quadrupole couplings of B, Zn, Ga, Ge and In may be somewhat off. Searching 61 defects again, with three times the random moves, found a lower state at 7 of their 183 stable charges (4%).", "definitions": "Couplings are for H = S·A·I, with the state's whole spin S, and include the sign of the isotope's magnetic moment. The isotropic part a is the contact term. The axial part b is half of the dipolar principal value of largest size, so an axial tensor has a + 2b along its axis and a − b across it. At g = 2, 28.0 MHz splits a line by 1 mT. Vzz is the electric field gradient's principal value of largest size, and η is |Vxx − Vyy|/|Vzz|. In the methods other than HSE06, b and Vzz are from the principal values whose axes lie nearest to HSE06's. An atom's spin is the net spin, in electrons, of all the space that is nearer to it than to any other atom, so a vacancy's is shared among its neighbours. The parts by angular momentum are those within its PAW sphere, which misses much of a diffuse orbital and can take in some of a neighbour's. Places are in Å from the defect's middle. They and the axes are in the Cartesian frame of the primitive cell below. A small v is a vacancy.", "notes": ["In the search this charge was never the lowest, at any Fermi level in the gap, so it would be seen only out of equilibrium, as after light or irradiation.", "The quadrupole coupling of Be may be somewhat too large, through its PAW file.", "In r²SCAN the a of Be is a little rough. "], "structure_in_HSE06": {"in_words": "One C lies 0.71 Å from a 3-fold site of O, with 1 O at 1.47 Å and 2 Ga at 1.96 to 1.99 Å. One Be lies on a 4-fold site of Ga, with 3 O at 1.61 to 1.67 Å. Those two atoms are 2.35 Å apart.", "atoms_as_element_x_y_z_spin": ["C -0.57 -0.89 -0.50 0.72", "Be 0.57 0.89 0.50 0.07", "O -0.22 -0.85 -1.93 0.05", "O -0.48 2.07 0.21 0.02", "O 0.82 0.67 2.08 0.01", "O 1.72 0.69 -0.69 0.03", "Ga 0.43 -2.29 0.43 0.02", "Ga -2.52 -0.79 -0.11 0.00", "O -2.40 -2.50 -1.60 0.03"]}, "spin_on_all_atoms_by_element": {"HSE06": {"Be": 0.07, "C": 0.72, "Ga": 0.04, "O": 0.16}, "DD-PBE0": {"Be": 0.07, "C": 0.72, "Ga": 0.04, "O": 0.16}, "r²SCAN": {"Be": 0.07, "C": 0.72, "Ga": 0.04, "O": 0.17}, "PBEsol": {"Be": 0.07, "C": 0.67, "Ga": 0.06, "O": 0.2}}, "isotopes": {"¹³C": {"I": "1/2", "γ/2π_MHz/T": 10.708, "natural_abundance_percent": 1.07, "tests_on_radicals": {"with s-like spin": {"all_electron_a_in_HSE06_MHz": 288, "VASP's_error_percent": {"HSE06": 1, "r²SCAN": 9, "PBEsol": 5}}, "with pure p spin": {"all_electron_a_in_HSE06_MHz": 83.2, "VASP's_error_percent": {"HSE06": 5, "r²SCAN": 40, "PBEsol": 19}}, "VASP's_error_in_b_in_HSE06_percent": 3}}, "⁹Be": {"I": "3/2", "γ/2π_MHz/T": -5.983, "Q_barn": 0.0529, "natural_abundance_percent": 100.0, "tests_on_radicals": {"with s-like spin": {"all_electron_a_in_HSE06_MHz": -180, "VASP's_error_percent": {"HSE06": 0, "r²SCAN": -8, "PBEsol": 1}}, "VASP's_error_in_b_in_HSE06_percent": -4}}, "⁶⁹Ga": {"I": "3/2", "γ/2π_MHz/T": 10.248, "Q_barn": 0.171, "natural_abundance_percent": 60.108, "tests_on_radicals": {"with s-like spin": {"all_electron_a_in_HSE06_MHz": 1783, "VASP's_error_percent": {"HSE06": -1, "r²SCAN": -3, "PBEsol": 0}}, "with pure p spin": {"all_electron_a_in_HSE06_MHz": -310, "VASP's_error_percent": {"HSE06": 22, "r²SCAN": 31, "PBEsol": 5}}, "VASP's_error_in_b_in_HSE06_percent": -2}}, "¹⁷O": {"I": "5/2", "γ/2π_MHz/T": -5.774, "Q_barn": -0.0256, "natural_abundance_percent": 0.038, "tests_on_radicals": {"with s-like spin": {"all_electron_a_in_HSE06_MHz": -275, "VASP's_error_percent": {"HSE06": 3, "r²SCAN": 15, "PBEsol": 6}}, "with pure p spin": {"all_electron_a_in_HSE06_MHz": -58.8, "VASP's_error_percent": {"HSE06": 5, "r²SCAN": 69, "PBEsol": 19}}, "VASP's_error_in_b_in_HSE06_percent": 2}}}, "about_the_shells": "No symmetry was imposed on the runs. The approximate point group has those of the crystal's operations that keep the nearby atoms within 0.07 Å (0.2 Å in a flexible network, if its bonds match), and the main spins and their couplings within 15%, in HSE06 or on a mesh if one was run. Spins and tensors are averaged over it, since the supercell and its k-point often have less symmetry than the defect. Where they split like nuclei by more than that, the group found is too low. A shell is the nuclei of one element that lie about as far from the defect's middle and whose principal values match within about 5% of the largest, by symmetry or by chance. Its values are their mean, and its place, neighbours and axis are those of one of them. Only the defect's own atoms, those with the most spin and the most strongly coupled are given, and none that lies nearly as close to the defect's image in the next cell. The values are for one frozen structure, whose spin can be gathered on fewer atoms than ESR finds. A real centre that hops or tunnels between like distortions shows their average, and one on another of the host's sites may differ.", "approximate_point_group": "C1", "shells": [{"nucleus": "¹³C", "count": 1, "role": "the defect's own and the one with the most spin in HSE06", "place_Å": "-0.57 -0.89 -0.50", "neighbours": "1 O at 1.47 Å and 2 Ga at 1.96 to 1.99 Å", "spin_on_each_atom": {"HSE06": 0.721, "DD-PBE0": 0.724, "r²SCAN": 0.72, "PBEsol": 0.671}, "spin_in_its_sphere_in_HSE06": {"s": 0.029, "p": 0.381}, "isotropic_a_MHz": {"HSE06": 114, "DD-PBE0": 116, "r²SCAN": 185, "PBEsol": 92.4}, "core's_part_of_a_in_HSE06_MHz": -80.5, "axial_b_MHz": {"HSE06": 70.7, "DD-PBE0": 70.8, "r²SCAN": 72.9, "PBEsol": 65.3}, "principal_values_in_HSE06_MHz": [255, 46.1, 40.2], "axis_of_b_in_HSE06": "0.41 0.90 0.18"}, {"nucleus": "⁹Be", "count": 1, "role": "the defect's own", "place_Å": "0.57 0.89 0.50", "from_the_nearest_atom_with_the_most_spin_Å": 2.35, "neighbours": "3 O at 1.61 to 1.67 Å", "spin_on_each_atom": {"HSE06": 0.071, "DD-PBE0": 0.07, "r²SCAN": 0.066, "PBEsol": 0.07}, "spin_in_its_sphere_in_HSE06": {"s": 0.002, "p": 0.018}, "isotropic_a_MHz": {"HSE06": -2.91, "DD-PBE0": -2.79, "r²SCAN": -1.27, "PBEsol": -3.23}, "axial_b_MHz": {"HSE06": -1.69, "DD-PBE0": -1.69, "r²SCAN": -1.64, "PBEsol": -1.61}, "principal_values_in_HSE06_MHz": [-6.3, -1.24, -1.19], "axis_of_b_in_HSE06": "0.52 0.76 0.39", "quadrupole_coupling_eQVzz/h_MHz": {"HSE06": 1.68, "DD-PBE0": 1.68, "r²SCAN": 1.61, "PBEsol": 1.57}, "η_in_HSE06": 0.19}, {"nucleus": "⁶⁹Ga", "count": 1, "place_Å": "-1.06 -2.45 -2.82", "from_the_nearest_atom_with_the_most_spin_Å": 2.83, "neighbours": "4 O at 1.81 to 2.01 Å", "spin_on_each_atom": {"HSE06": 0.013, "DD-PBE0": 0.013, "r²SCAN": 0.014, "PBEsol": 0.017}, "spin_in_its_sphere_in_HSE06": {"s": 0.005, "p": 0.009, "d": 0.001}, "isotropic_a_MHz": {"HSE06": 88.8, "DD-PBE0": 87.4, "r²SCAN": 106, "PBEsol": 118}, "axial_b_MHz": {"HSE06": 6.04, "DD-PBE0": 5.99, "r²SCAN": 6.48, "PBEsol": 7.54}, "principal_values_in_HSE06_MHz": [101, 83.2, 82.3], "axis_of_b_in_HSE06": "0.45 0.85 0.25", "quadrupole_coupling_eQVzz/h_MHz": {"HSE06": 49.7, "DD-PBE0": 49.9, "r²SCAN": 48.1, "PBEsol": 48.1}, "η_in_HSE06": 0.48}, {"nucleus": "⁶⁹Ga", "count": 1, "place_Å": "-2.52 -0.79 -0.11", "from_the_nearest_atom_with_the_most_spin_Å": 1.99, "neighbours": "4 O at 1.92 to 2.19 Å and 1 C at 1.99 Å", "spin_on_each_atom": {"HSE06": 0.005, "DD-PBE0": 0.005, "r²SCAN": 0.002, "PBEsol": 0.007}, "spin_in_its_sphere_in_HSE06": {"s": -0.004, "d": 0.006}, "isotropic_a_MHz": {"HSE06": -69.6, "DD-PBE0": -71.0, "r²SCAN": -89.1, "PBEsol": -57.0}, "axial_b_MHz": {"HSE06": 5.84, "DD-PBE0": 5.88, "r²SCAN": 5.64, "PBEsol": 5.51}, "principal_values_in_HSE06_MHz": [-76.6, -74.2, -57.9], "axis_of_b_in_HSE06": "-0.65 0.67 0.35", "quadrupole_coupling_eQVzz/h_MHz": {"HSE06": -45.2, "DD-PBE0": -45.5, "r²SCAN": -44.3, "PBEsol": -42.4}, "η_in_HSE06": 0.51}, {"nucleus": "⁶⁹Ga", "count": 1, "place_Å": "0.43 -2.29 0.43", "from_the_nearest_atom_with_the_most_spin_Å": 1.96, "neighbours": "3 O at 1.83 to 1.89 Å and 1 C at 1.96 Å", "spin_on_each_atom": {"HSE06": 0.017, "DD-PBE0": 0.017, "r²SCAN": 0.013, "PBEsol": 0.019}, "spin_in_its_sphere_in_HSE06": {"s": -0.002, "p": 0.004, "d": 0.011}, "isotropic_a_MHz": {"HSE06": -43.2, "DD-PBE0": -44.6, "r²SCAN": -58.9, "PBEsol": -29.0}, "axial_b_MHz": {"HSE06": 10.9, "DD-PBE0": 10.9, "r²SCAN": 10.8, "PBEsol": 10.3}, "principal_values_in_HSE06_MHz": [-56.3, -51.8, -21.5], "axis_of_b_in_HSE06": "0.82 -0.12 0.57", "quadrupole_coupling_eQVzz/h_MHz": {"HSE06": -40.6, "DD-PBE0": -40.8, "r²SCAN": -39.3, "PBEsol": -37.8}, "η_in_HSE06": 0.22}, {"nucleus": "¹⁷O", "count": 1, "place_Å": "-0.22 -0.85 -1.93", "from_the_nearest_atom_with_the_most_spin_Å": 1.47, "neighbours": "1 C at 1.47 Å and 3 Ga at 1.99 to 2.23 Å", "spin_on_each_atom": {"HSE06": 0.051, "DD-PBE0": 0.05, "r²SCAN": 0.052, "PBEsol": 0.053}, "spin_in_its_sphere_in_HSE06": {"s": 0.001, "p": 0.028}, "isotropic_a_MHz": {"HSE06": -7.56, "DD-PBE0": -7.6, "r²SCAN": -18.6, "PBEsol": -4.12}, "core's_part_of_a_in_HSE06_MHz": 5.44, "axial_b_MHz": {"HSE06": -9.08, "DD-PBE0": -9.09, "r²SCAN": -8.38, "PBEsol": -9.02}, "principal_values_in_HSE06_MHz": [-25.7, 2.48, 0.55], "axis_of_b_in_HSE06": "0.34 0.92 0.20", "quadrupole_coupling_eQVzz/h_MHz": {"HSE06": -6.62, "DD-PBE0": -6.64, "r²SCAN": -6.63, "PBEsol": -6.16}, "η_in_HSE06": 0.43}, {"nucleus": "⁶⁹Ga", "count": 1, "place_Å": "0.40 3.66 0.49", "from_the_nearest_atom_with_the_most_spin_Å": 4.75, "neighbours": "4 O at 1.83 to 1.87 Å", "spin_on_each_atom": {"HSE06": 0.002, "DD-PBE0": 0.002, "r²SCAN": 0.003, "PBEsol": 0.003}, "spin_in_its_sphere_in_HSE06": {"s": 0.001, "p": 0.002, "d": 0.001}, "isotropic_a_MHz": {"HSE06": 21.5, "DD-PBE0": 21.1, "r²SCAN": 26.1, "PBEsol": 29.9}, "axial_b_MHz": {"HSE06": 1.31, "DD-PBE0": 1.3, "r²SCAN": 1.46, "PBEsol": 1.57}, "principal_values_in_HSE06_MHz": [24.2, 20.3, 20.1], "axis_of_b_in_HSE06": "0.62 0.77 0.15", "quadrupole_coupling_eQVzz/h_MHz": {"HSE06": 19.6, "DD-PBE0": 19.6, "r²SCAN": 19.2, "PBEsol": 19.2}, "η_in_HSE06": 0.18}, {"nucleus": "¹⁷O", "count": 1, "place_Å": "1.72 0.69 -0.69", "from_the_nearest_atom_with_the_most_spin_Å": 2.8, "neighbours": "1 Be at 1.67 Å and 3 Ga at 2.00 to 2.09 Å", "spin_on_each_atom": {"HSE06": 0.025, "DD-PBE0": 0.025, "r²SCAN": 0.027, "PBEsol": 0.03}, "spin_in_its_sphere_in_HSE06": {"s": 0.002, "p": 0.019}, "isotropic_a_MHz": {"HSE06": -13.3, "DD-PBE0": -13.4, "r²SCAN": -15.3, "PBEsol": -11.5}, "core's_part_of_a_in_HSE06_MHz": 3.21, "axial_b_MHz": {"HSE06": -4.36, "DD-PBE0": -4.34, "r²SCAN": -4.74, "PBEsol": -4.87}, "principal_values_in_HSE06_MHz": [-22.0, -8.96, -8.9], "axis_of_b_in_HSE06": "0.80 0.51 -0.32", "quadrupole_coupling_eQVzz/h_MHz": {"HSE06": -0.76, "DD-PBE0": -0.76, "r²SCAN": -0.66, "PBEsol": -0.59}, "η_in_HSE06": 0.51}], "agreement_between_methods": {"about": "Each is against HSE06. The overlap is 1 − Σ|s − s′|/Σ(|s| + |s′|) over all atoms, and is 1 where their spins are the same. The counts and the mean are over the shells above that have a principal value of 5 MHz or more in HSE06, and the mean is of the changes' sizes, in the principal value whose axis lies nearest to that of HSE06's largest. DD-PBE0 has nearly HSE06's share of exact exchange in this host, so their agreement is little test.", "DD-PBE0": {"overlap_of_the_atoms'_spins": 1.0, "shells_with_the_same_sign_of_a": "8 of 8", "same_strongest_shell": true, "mean_change_in_the_largest_principal_value_percent": 1}, "r²SCAN": {"overlap_of_the_atoms'_spins": 0.99, "shells_with_the_same_sign_of_a": "8 of 8", "same_strongest_shell": true, "mean_change_in_the_largest_principal_value_percent": 25}, "PBEsol": {"overlap_of_the_atoms'_spins": 0.95, "shells_with_the_same_sign_of_a": "8 of 8", "same_strongest_shell": true, "mean_change_in_the_largest_principal_value_percent": 18}}, "host_crystal": {"space_group": "C2/m", "primitive_cell_Å": ["0.0000 3.0398 0.0000", "-1.3888 0.0000 5.6410", "6.1283 -1.5199 0.0022"], "supercell_matrix": [[-2, -2, -1], [-4, 1, 0], [1, -1, -2]], "nearest_image_Å": 12.6}, "run_times": ["a rough start in PBEsol or PBEsol+U, an HSE06 relaxation, and the couplings in HSE06 and then in the three other methods, in VASP (170 atoms): 14,574 s on 32 vCPUs (AMD EPYC)."]}